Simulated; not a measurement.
{"series": "Exchange of X in GeX4 with H2S, in the gas", "what_changes": "the ligand X", "about": "These values are gathered from the members' own records, and the series may have further members that aren't given here. A pair of members is compared in the methods that have both. The methods disagree on it if two put it in opposite orders, each by more than any stated margin, and it's otherwise too close to tell if one is within that margin. Signs are counted likewise. A percentage is null where the mean size is within the margin. Agreement between methods doesn't show that they're right.", "quantities": [{"quantity": "the reaction's enthalpy at 298 K, in kJ/mol", "methods_and_checks": ["Single points, in Gaussian bases, on PBE0-D3(BJ) structures, with shared vibrational and spin–orbit terms. CCSD(T) is in a triple-zeta basis, with MP2's correction to quadruple zeta. A member may never have been made. The check that follows covers only the members that are marked as within it. On 30 measured exchange enthalpies (nearly all the mean, per ligand, of replacing all of a centre's halides, methyls or hydrides with HF or water), ωB97M-V is off by a mean of 5 kJ/mol (11%), and passes the marks that were set beforehand."], "members": [{"member": "GeH4 (X = H)", "ωB97M-V": -21.9, "PBE0-D3(BJ)": -24.7, "r²SCAN-D4": -26.7, "ωB97M(2)": -22.7, "CCSD(T)": -22.9}, {"member": "GeMe4 (X = Me)", "ωB97M-V": -68.4, "PBE0-D3(BJ)": -72.6, "r²SCAN-D4": -74.0, "ωB97M(2)": -69.7, "CCSD(T)": -67.5}, {"member": "GeEt4 (X = Et)", "ωB97M-V": -72.5, "PBE0-D3(BJ)": -77.7, "r²SCAN-D4": -78.8, "ωB97M(2)": -74.0, "CCSD(T)": -70.7}, {"member": "GeF4 (X = F)", "ωB97M-V": 0.9, "PBE0-D3(BJ)": -5.8, "r²SCAN-D4": 3.4, "ωB97M(2)": 2.6, "CCSD(T)": 1.2}, {"member": "GeCl4 (X = Cl)", "ωB97M-V": 14.8, "PBE0-D3(BJ)": 11.1, "r²SCAN-D4": 13.9, "ωB97M(2)": 14.0, "CCSD(T)": 13.1}, {"member": "GeBr4 (X = Br)", "ωB97M-V": 23.4, "PBE0-D3(BJ)": 22.0, "r²SCAN-D4": 22.9, "ωB97M(2)": 24.2, "CCSD(T)": 22.7}, {"member": "GeI4 (X = I)", "ωB97M-V": 30.2, "PBE0-D3(BJ)": 31.6, "r²SCAN-D4": 29.6, "ωB97M(2)": 32.6, "CCSD(T)": 31.3}, {"member": "Ge(NMe2)4 (X = NMe2, dimethylamido)", "ωB97M-V": -30.4, "PBE0-D3(BJ)": -40.3, "r²SCAN-D4": -36.7, "ωB97M(2)": -30.9, "CCSD(T)": -27.4}, {"member": "Ge(NEtMe)4 (X = NEtMe, ethylmethylamido)", "ωB97M-V": -26.6, "PBE0-D3(BJ)": -37.7, "r²SCAN-D4": -35.1, "ωB97M(2)": -29.4}, {"member": "Ge(NEt2)4 (X = NEt2, diethylamido)", "ωB97M-V": -36.9, "PBE0-D3(BJ)": -49.5, "r²SCAN-D4": -47.4, "ωB97M(2)": -40.4}, {"member": "Ge(OMe)4 (X = OMe, methoxo)", "ωB97M-V": -5.6, "PBE0-D3(BJ)": -14.7, "r²SCAN-D4": -7.7, "ωB97M(2)": -4.7, "CCSD(T)": -2.5}, {"member": "Ge(OEt)4 (X = OEt, ethoxo)", "ωB97M-V": -0.5, "PBE0-D3(BJ)": -10.6, "r²SCAN-D4": -3.6, "ωB97M(2)": -1.1, "CCSD(T)": 1.6}, {"member": "Ge(OiPr)4 (X = OiPr, isopropoxo)", "ωB97M-V": 2.1, "PBE0-D3(BJ)": -8.4, "r²SCAN-D4": -1.4, "ωB97M(2)": 2.0}, {"member": "Ge(OtBu)4 (X = OtBu, tert-butoxo)", "ωB97M-V": 8.9, "PBE0-D3(BJ)": -4.0, "r²SCAN-D4": 3.9, "ωB97M(2)": 7.6}], "agreement": {"margin": 4.0, "all methods": {"on_each_member's_sign": {"agree": 9, "disagree": 0, "too_close_to_tell": 5}, "on_each_pair's_order": {"agree": 83, "disagree": 0, "too_close_to_tell": 8}}, "PBE0-D3(BJ) against ωB97M-V": {"on_each_member's_sign": {"agree": 10, "disagree": 0, "too_close_to_tell": 4}, "on_each_pair's_order": {"agree": 86, "disagree": 0, "too_close_to_tell": 5}, "mean_difference": -7.06, "mean_absolute_difference_as_percent_of_the_mean_size": 29.6, "mean_absolute_difference_in_changes_between_members_as_percent_of_their_mean_size": 14.5}, "r²SCAN-D4 against ωB97M-V": {"on_each_member's_sign": {"agree": 10, "disagree": 0, "too_close_to_tell": 4}, "on_each_pair's_order": {"agree": 86, "disagree": 0, "too_close_to_tell": 5}, "mean_difference": -3.94, "mean_absolute_difference_as_percent_of_the_mean_size": 17.5, "mean_absolute_difference_in_changes_between_members_as_percent_of_their_mean_size": 11.2}, "ωB97M(2) against ωB97M-V": {"on_each_member's_sign": {"agree": 11, "disagree": 0, "too_close_to_tell": 3}, "on_each_pair's_order": {"agree": 86, "disagree": 0, "too_close_to_tell": 5}, "mean_difference": -0.529, "mean_absolute_difference_as_percent_of_the_mean_size": 5.5, "mean_absolute_difference_in_changes_between_members_as_percent_of_their_mean_size": 5.1}, "CCSD(T) against ωB97M-V": {"on_each_member's_sign": {"agree": 7, "disagree": 0, "too_close_to_tell": 3}, "on_each_pair's_order": {"agree": 42, "disagree": 0, "too_close_to_tell": 3}, "mean_difference": 0.89, "mean_absolute_difference_as_percent_of_the_mean_size": 5.8, "mean_absolute_difference_in_changes_between_members_as_percent_of_their_mean_size": 4.8}}}, {"quantity": "the saddle point's enthalpy over the separate reactants at 298 K, in kJ/mol", "methods_and_checks": ["Single points, in Gaussian bases, on PBE0-D3(BJ) structures, with shared vibrational and spin–orbit terms. CCSD(T) is in a triple-zeta basis, with MP2's correction to quadruple zeta. A member may never have been made. The check that follows covers only the members that are marked as within it. A check on 9 measured activation energies (of β-hydride elimination from alkyls of B, Al and Ga, and of the decay of SiH4, Si2H6 and GeH4) missed its marks, as only 5 gave a saddle in PBE0. With ωB97M-V added for such saddles, 9 of the same cases give one, and ωB97M-V is off by a mean of 10 kJ/mol (6.3%), and most on Si2H6, whose saddle lies under its products. Its changes between like molecules are 83% off, and too few are clear for a verdict. Any complex of the two reactants isn't calculated here. Where a Lewis acid meets a base such as NH3 or H2O, the barrier from their complex can be higher by 100 kJ/mol or more."]}]}